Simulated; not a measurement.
{"formula": "KCrO3Cl", "space_group": "P2_1/c", "property": "elastic stiffness", "method": {"name": "r²SCAN, from the stresses under strains of about 1% with the atoms relaxed, at 0 K", "program": "dft", "known_error": "In our tests of r²SCAN on semiconductors and insulators without moments, the bulk modulus was typically 6% from the measured one (167 crystals), and the shear modulus 4%, mostly too high (57)."}, "notes": ["The constants are the independent ones, in Voigt's notation, with x along a and y in the plane of a and b.", "The first three moduli are a polycrystal's, as Hill's means of Reuss's and Voigt's bounds, and they give the sound speeds and the Debye temperature. The hydrostatic bulk modulus is a single crystal's, in the limit of zero pressure. The minimum conductivity is Cahill's estimate of what vibrations alone would carry in the same solid fully disordered, at high temperature, and isn't the crystal's.", "An elastically stable crystal can still have unstable vibrations.", "The remaining notes are on the crystal's structure and ground state.", "In a chromate or an alkali metal's vanadate, the gap in r²SCAN can be too wide, as four were by 15 to 23% in our tests."], "caution": "Some of these results are doubtful; see the notes after them.", "values": {"bulk_modulus_GPa": 16.1, "shear_modulus_GPa": 7.3, "young_modulus_GPa": 19.1, "poisson_ratio": 0.3, "elastically_stable": true, "elastic_constants_GPa": {"C11": 21.7, "C12": 12.3, "C13": 6.6, "C22": 38.1, "C23": 9.6, "C33": 38.7, "C44": 8.4, "C55": 3.3, "C66": 8.3, "C15": 2.9, "C25": 1.3, "C35": -0.2, "C46": 3.1}, "density_g_per_cm3": 2.55, "hydrostatic_bulk_modulus_GPa": 14.9, "bulk_modulus_bounds_GPa": [14.9, 17.3], "shear_modulus_bounds_GPa": [6.0, 8.7], "universal_anisotropy_index": 2.3, "bulk_over_shear_modulus": 2.19, "young_moduli_along_x_y_z_GPa": [15.4, 30.2, 35.2], "linear_compressibilities_along_x_y_z_per_TPa": [40.4, 10.4, 16.2], "longitudinal_sound_speed_km_per_s": 3.19, "transverse_sound_speed_km_per_s": 1.7, "mean_sound_speed_km_per_s": 1.9, "debye_temperature_K": 212, "minimum_lattice_thermal_conductivity_W_per_m_K": 0.52}, "measured": ["Measured: density 2.497 g/cm³ (312 K).", "Measured: density 2.5 g/cm³."], "structure": {"cell": {"a": 8.099, "b": 7.273, "c": 7.732, "beta": 93.12}, "sites": [["K", "4e", 0.1737, 0.1433, 0.141], ["Cr", "4e", 0.2214, 0.623, 0.1368], ["Cl", "4e", 0.4485, 0.7193, 0.6533], ["O", "4e", 0.0709, 0.7336, 0.619], ["O", "4e", 0.2089, 0.5026, 0.3087], ["O", "4e", 0.2213, 0.0105, 0.4726]], "relaxed_in": "r²SCAN", "starting_structure": "a measured one from the Crystallography Open Database"}, "ground_state": {"method": "r²SCAN", "program": "dft", "energy_above_hull_meV_per_atom": 9, "magnetic_order": "none"}, "notes_on_the_results": {"notes": ["The crystal is so anisotropic that its polycrystal's shear modulus, and what follows from that, is only a rough guide."]}, "run_times": {"this_property": ["r²SCAN relaxation in a fixed cell for the elastic constants, 9 runs (24 atoms, 48 k-points): from 11 s (1 step) to 33 s (6 steps) on 16 vCPUs (AMD EPYC), summing to 3.5 min."]}}